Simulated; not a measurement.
{"formula": "Li2SrMnCl6", "space_group": "R3", "property": "electric field gradients and quadrupole couplings", "method": {"name": "r²SCAN+U (U = 1.7 eV on Mn)", "program": "dft", "known_error": "In our tests on 74 crystals, none a known magnet or with a U, 83 quadrupole couplings lay typically 10% from the measured ones, but small ones can be far off, and in four salts with nearly degenerate d orbitals Fe's Mössbauer splittings were mostly 1.6 to 3 times too large."}, "notes": ["The gradients are for atoms at rest. Vzz is the tensor's principal value of largest size. A coupling is the size of eQVzz/h, for the isotope's tabulated quadrupole moment Q (Stone, IAEA, INDC(NDS)-0833, 2021). A site's number counts its element's sites in the structure's order.", "The gradients are those of the magnetic state, whose order, uneven filling of the orbitals or slight distortion can give a site a gradient or an asymmetry that the structure's symmetry forbids. Where it makes a site's atoms differ, the largest is given. An NQR line leaves out the hyperfine field of that order, which would split it.", "The remaining notes are on the crystal's structure and ground state.", "In our tests on five chlorides and bromides, the gap in r²SCAN with a U was up to 1.5 eV too narrow.", "r²SCAN+U can choose the wrong magnetic order, or give one to a crystal that really has none."], "caution": "Some of these results are doubtful; see the notes after them.", "structure": {"cell": {"a": 6.629, "c": 18.12}, "sites": [["Li", "3a", 0, 0, 0], ["Li", "3a", 0, 0, 0.4931], ["Sr", "3a", 0, 0, 0.2026], ["Mn", "3a", 0, 0, 0.6931], ["Cl", "9b", 0.0037, 0.3393, 0.7606], ["Cl", "9b", 0.0161, 0.6184, 0.2673]], "relaxed_in": "r²SCAN+U (U = 1.7 eV on Mn)", "starting_structure": "a calculated one from the Alexandria database"}, "values": {"sites": {"Li1": {"Vzz_1e21_V_per_m2": 0.036, "asymmetry": 0.0, "isotope": "7Li", "quadrupole_coupling_size_MHz": 0.035, "highest_NQR_line_MHz": 0.018}, "Li2": {"Vzz_1e21_V_per_m2": 0.0}, "Sr": {"Vzz_1e21_V_per_m2": 2.02, "asymmetry": 0.0, "isotope": "87Sr", "quadrupole_coupling_size_MHz": 14.9, "highest_NQR_line_MHz": 2.48}, "Mn": {"Vzz_1e21_V_per_m2": 0.21, "asymmetry": 0.0, "isotope": "55Mn", "quadrupole_coupling_size_MHz": 1.67, "highest_NQR_line_MHz": 0.5}, "Cl1": {"Vzz_1e21_V_per_m2": 5.89, "asymmetry": 0.67, "Vzz_axis": "towards a neighbouring Mn", "isotope": "35Cl", "quadrupole_coupling_size_MHz": 11.6, "highest_NQR_line_MHz": 6.23}, "Cl2": {"Vzz_1e21_V_per_m2": 3.4, "asymmetry": 0.99, "isotope": "35Cl", "quadrupole_coupling_size_MHz": 6.71, "highest_NQR_line_MHz": 3.86}}}, "ground_state": {"method": "r²SCAN+U", "program": "dft", "energy_above_hull_meV_per_atom": 45, "magnetic_order": "ferromagnetic", "kind_of_order_is_decided_in_this_method": false}, "notes_on_the_results": {"notes": ["By Löwdin's projections, Cl1's p orbital along the axis of Vzz holds 1.83 electrons, and the two across it 1.91 each on average; Cl2's p orbital along the axis of Vzz holds 1.84 electrons, and the two across it 1.90 each on average. These counts move charge from anions to cations, so they compare only between sites with like neighbours, and to about 0.03 electron. In our tests an imbalance of under 0.2 electron followed the gradient poorly.", "At Li2, Vzz is under 0.005 in size, and is counted as zero.", "Where the asymmetry is near 1, Vzz's sign and axis say little.", "The remaining notes are on the crystal's structure and ground state.", "The magnetic order is undecided, since the lowest states are too close to rank with confidence.", "The gap depends on the order: in r²SCAN+U and on the same k-points, another state, with opposed spins and no net moment, has a gap that is 0.06 eV wider."]}, "run_times": {"this_property": ["r²SCAN+U single point with electric field gradients (10 atoms, 196 k-points, spin-polarised): 26 s on 16 vCPUs (Intel Xeon).", "r²SCAN+U single point (10 atoms, 196 k-points, spin-polarised): 28 s on 16 vCPUs (Intel Xeon).", "Together these used 14 vCPU-minutes."]}}